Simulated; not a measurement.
{"formula": "Sr3Ni2O6", "space_group": "R-3c", "property": "lattice thermal conductivity", "of": {"temperature_K": 600}, "method": {"name": "the phonons' Boltzmann equation with three-phonon, four-phonon and isotope scattering but none by spins, and wave-like tunnelling between branches, on forces from r²SCAN+U", "program": "The DFT code, phono3py 4.13 and FourPhonon 1.3, with our own scripts for the force constants", "known_error": "In our test of r²SCAN near 300 K on 7 crystals with such strongly damped phonons, it was typically a factor of 1.4 from the measured value, and mostly too low. None of those was a metal or a magnet, or held hydrogen."}, "notes": ["The crystal is taken as perfectly ordered, and any mixing of its elements on one kind of site, as in a solid solution, would usually lower the conductivity, and greatly if their masses differ widely.", "The conductivity is a mean over directions, for the perfect lattice as it is at 0 K, whether or not that survives to this temperature.", "The force constants were fitted to the forces in 64 randomly displaced supercells, with Born charges found by perturbation theory with PBEsol+U, on the crystal as relaxed in that, with a U of 6.2 eV on Ni.", "The forces are those of the ferromagnetic state that was calculated, at 0 K. Heat that the spins carry is left out, and so is their scattering of phonons. That scattering would lower the lattice's part, above all where the spins are disordered. In our test at 300 K, MnF₂, MnO and MnTe, and NiO and Fe₂O₃ with a U, came out at 0.7 to 1.4 times their measured conductivities, but Cr₂O₃ at 3.4 times.", "The strongest bonds set the cubic forces' share, which says little of a loosely held atom.", "The carriers' medians are weighted by the heat that each mode carries, and that of the free path needn't be the product of the other two. These medians follow whichever modes still carry the heat, so more scattering can raise them.", "Branches are counted from the lowest at each wavevector.", "The phonons' mesh has 375 wavevectors, and a listed mode's share of the heat is that of all its equivalent wavevectors together. The modes nearest Γ also stand for the longer waves that the mesh misses, so their shares, and those of the lowest frequencies, depend on the mesh.", "Tunnelling between branches is in the conductivity, and is left out of the shares of the heat and of the medians.", "The grains' walls are taken to scatter every phonon. The values by axis within one grain have the bulk crystal's tunnelling.", "An element's sites are numbered in the order in which the structure lists them.", "The heat capacity and the diffusivity too are the vibrations' alone.", "Wavevectors q are in the reciprocal axes of the conventional cell.", "The remaining notes are on the crystal's structure and ground state.", "In our tests on oxides of divalent Mn or Ni, the gap in r²SCAN with a U was mostly too narrow, by up to 1.8 eV.", "r²SCAN+U can choose the wrong magnetic order, or give one to a crystal that really has none."], "caution": "Some of these results are doubtful; see the notes after them.", "structure": {"cell": {"a": 9.486, "c": 10.776}, "sites": [["Sr", "18e", 0.3661, 0, 0.25], ["Ni", "6a", 0, 0, 0.25], ["Ni", "6b", 0, 0, 0], ["O", "36f", 0.0251, 0.1691, 0.3917]], "relaxed_in": "r²SCAN+U (U = 2.4 eV on Ni)", "starting_structure": "a guess, made by putting other elements into another crystal's structure, and relaxing or resizing it with learned potentials"}, "values": {"conductivity_W_per_m_K": 2.6, "conductivity_by_axis_W_per_m_K": {"a": 2.4, "b": 2.4, "c": 3.0}, "isotopically_pure_conductivity_W_per_m_K": 2.6, "conductivity_in_100_nm_grains_W_per_m_K": 2.2, "conductivity_by_axis_within_one_100_nm_grain_W_per_m_K": {"a": 2.0, "b": 2.0, "c": 2.5}, "frequency_below_which_heat_is_carried_in_100_nm_grains_cm-1": {"50%": 74, "90%": 242}, "percent_of_heat_by_the_lowest_three_branches_in_100_nm_grains": 71, "lattice_thermal_diffusivity_mm2_per_s": 0.84, "isochoric_heat_capacity_MJ_per_m3_K": 3.08, "heat_carriers": {"median_free_path_nm": 15, "median_speed_km_per_s": 3.4, "median_lifetime_ps": 4.2, "percent_of_heat_capacity_that_carries_half_the_heat": 0.56}, "frequency_below_which_heat_is_carried_cm-1": {"50%": 62, "90%": 197}, "percent_of_heat_by_frequency_cm-1": {"0 to 50": 27, "50 to 100": 49, "100 to 150": 9, "150 to 200": 5, "200 to 250": 2, "250 to 300": 1, "300 to 350": 0, "350 to 400": 0, "400 to 450": 1, "over 450": 5}, "percent_of_heat_by_branch": {"1": 19, "2": 29, "3": 29, "4": 2, "5": 1, "6": 1, "7 to 66": 19}, "modes_that_carry_the_most_heat": [{"branch": 3, "at": "q = (1/5, 0, 0)", "equivalent_wavevectors": 6, "frequency_cm-1": 51, "speed_km_per_s": 6.1, "lifetime_ps": 11, "percent_of_heat": 9.5}, {"branch": 2, "at": "q = (1/5, 0, 0)", "equivalent_wavevectors": 6, "frequency_cm-1": 29, "speed_km_per_s": 3.5, "lifetime_ps": 19, "percent_of_heat": 5.3}, {"branch": 3, "at": "q = (0, 0, 1/5)", "equivalent_wavevectors": 2, "frequency_cm-1": 43, "speed_km_per_s": 6.7, "lifetime_ps": 16, "percent_of_heat": 4.1}, {"branch": 2, "at": "q = (1/5, 0, 1/5)", "equivalent_wavevectors": 6, "frequency_cm-1": 40, "speed_km_per_s": 3.8, "lifetime_ps": 14, "percent_of_heat": 3.7}, {"branch": 2, "at": "q = (0, 1/5, 1/5)", "equivalent_wavevectors": 6, "frequency_cm-1": 40, "speed_km_per_s": 3.8, "lifetime_ps": 13, "percent_of_heat": 3.4}, {"branch": 3, "at": "q = (0, 1/5, 1/5)", "equivalent_wavevectors": 6, "frequency_cm-1": 61, "speed_km_per_s": 5.7, "lifetime_ps": 5.6, "percent_of_heat": 3.3}, {"branch": 3, "at": "q = (1/5, 0, 1/5)", "equivalent_wavevectors": 6, "frequency_cm-1": 62, "speed_km_per_s": 5.8, "lifetime_ps": 5.0, "percent_of_heat": 3.0}, {"branch": 3, "at": "q = (1/5, 1/5, 1/5)", "equivalent_wavevectors": 12, "frequency_cm-1": 91, "speed_km_per_s": 5.2, "lifetime_ps": 2.5, "percent_of_heat": 2.0}], "heat_capacity_weighted_anharmonic_linewidth_percent_of_frequency": 5.5, "cubic_forces_at_classical_thermal_displacements_percent_of_harmonic": 21, "four_phonon_percent_of_heat_carrying_phonons_scattering": 9, "tunnelling_percent_of_conductivity": 20}, "ground_state": {"method": "r²SCAN+U", "program": "dft", "energy_above_hull_meV_per_atom": 0, "magnetic_order": "ferromagnetic", "kind_of_order_is_decided_in_this_method": false}, "notes_on_the_results": {"notes": ["The conductivity would be 8% higher without four-phonon scattering, and unchanged in the relaxation-time approximation.", "Our own correction for the longest sound waves, which phono3py's mesh samples poorly, gives 13% of the conductivity.", "Tunnelling isn't calculated again for the mean values without four-phonon scattering, with one isotope of each element and in grains, but is held at 0.52 W/(m K).", "By the fitted force constants, the lowest optical mode at Γ is 116 cm⁻¹, with 94% of its kinetic energy on Sr; and the lowest mode of the waves that double the cell, at q = (1/2, 0, 1/2), is 81 cm⁻¹, moving the atoms mostly perpendicular to c, with 67% of its kinetic energy on Sr, 20% on Ni (13% on Ni1) and 14% on O.", "At 600 K its phonons are strongly damped. Heat then also shifts their frequencies, which is left out, and can change the value by a third or more.", "A separate calculation of its harmonic spectrum, by frozen waves, found no imaginary mode at its own wavevectors.", "The remaining notes are on the crystal's structure and ground state.", "The magnetic order is undecided, since the lowest states are too close to rank with confidence.", "The gap depends on the order: in r²SCAN+U and on the same k-points, another state, with opposed spins and no net moment, has a gap that is 0.06 eV wider."]}, "run_times": {"this_property": ["Drawing of randomly displaced supercells: 3 s on 4 vCPUs (Intel Xeon).", "r²SCAN+U single point, 68 runs (spin-polarised): from 26 s (66 atoms, 2×2×2 k-mesh) to 2.8 min (110 atoms, 12 k-points) on 16 vCPUs (AMD EPYC), summing to 78 min.", "PBEsol+U single point, 2 runs (22 atoms, spin-polarised): 19 s (54 k-points) and 29 s (128 k-points) on 4 vCPUs (AMD EPYC).", "PBEsol+U relaxation (22 atoms, 54 k-points, spin-polarised, 6 steps): 14 s on 16 vCPUs (AMD EPYC).", "PBEsol+U single point with band energies, 3 runs (22 atoms, 128 k-points, spin-polarised): from 8 s (bands at 12 k-points) to 19 s (bands at 43 k-points) on 16 vCPUs (AMD EPYC), summing to 44 s.", "PBEsol+U DFPT permittivity and Born charges with their ground state (22 atoms, 54 k-points, 96-point k-mesh for the field's response in a reduced basis, spin-polarised): 2.9 min on 16 vCPUs (AMD EPYC).", "phono3py and FourPhonon, phonon Boltzmann transport with three-phonon scattering and randomly sampled four-phonon processes, after a fit of force constants to given forces (22 atoms, 375 three-phonon q-points): 4.8 min on 16 vCPUs (AMD EPYC).", "Together these used 23 vCPU-hours."]}}